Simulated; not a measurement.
{"property": "adsorption energy", "adsorbate": "PCl3", "adsorbate_name": "phosphorus trichloride", "adsorbate_formula": "Cl3P", "surface": "Ru(0001), with a quarter layer of O in hcp hollows (2×2)", "series": ["Adsorption of the compounds MCl3 on Ru(0001), with a quarter layer of O in hcp hollows (2×2), changing the central atom M", "Adsorption of PCl3 on the metals, nitrides and oxides that meet in selective deposition, changing the surface", "Adsorption of PCl3 on Ru(0001), changing how the surface is ended"], "definition": "The energy of the slab with one adsorbate, less those of the relaxed clean slab and the free adsorbate, so that a negative one means binding. It has no zero-point, thermal or spin–orbit term.", "method": "Plane-wave PAW DFT, with a dipole correction and Gaussian smearing of 0.2 eV, extrapolated to none. r²SCAN+rVV10 relaxed the slabs at a cutoff of 570 eV with a shifted 2×2 mesh, and their energies are single points with a shifted 3×3 mesh. rev-vdW-DF2 and vdW-DF2 each relaxed the lowest structure and its references again, with no search of its own (so a looser form may be lower in it) and with the slab scaled to its own lattice, at 510 eV (570 for vdW-DF2). The free adsorbate is in a box, at Γ with 0.01 eV of smearing. The DFT code's cutoffs are the middle of a smooth edge, and its single points have its search for lower electronic states. The slab's runs have no spin.", "slab": "The slab was cut from the bulk crystal, with 4 atomic layers. The lowest 2 are held at the bulk's places. Its cell has 64 Ru and 4 O, and one adsorbate on one side, which is 0.99 per nm².", "search": "The learned potential PET-MAD with D3 and another learned potential proposed poses from 208 starts and 48 further moves. DFT took a few steps in 13 trials, and went on to relax 4. The search was for the whole molecule, and didn't look for its reactions, whose products may lie much lower. Starts were put in contact, so a barrier may lie between the gas and a structure here.", "known_errors": "This sort of face wasn't checked against measurements. On others r²SCAN+rVV10 mostly bound small adsorbates too strongly, with mean errors of 23% for atoms, radicals and CO on bare metals, 31% for other molecules there and 41% on bare conducting compounds. Against the RPA on its own structures, on Cu, Ru, Mo and TiN, r²SCAN+rVV10 bound molecules more strongly by 0.42 eV on average (44%, in 38 cases), and atoms and radicals by 0.45 eV (12%, in 17). rev-vdW-DF2 did so by 21% and 13%. In 70 random cases, two searches that were at least as thorough as this one differed by over 0.05 eV in five (by up to 1.2 eV, or about 50%), and in a sixth only one of them found a minimum with the molecule whole. So a lower structure is missed in a few per cent or more. In 25 cases, 1.3 to 2 times the area moved the energy by 0.02 eV on average (1%), and 0.19 at most. On ten metallic faces two more held layers moved CO's and O's energies by 0.06 eV on average (2%), and by 0.13 at most.", "adsorption_energy_eV": {"r²SCAN+rVV10": -2.1, "rev-vdW-DF2": -1.76, "vdW-DF2": -1.11}, "agreement": "The 3 functionals agree on the sign. They span 0.99 eV, or 47% of r²SCAN+rVV10's value.", "lower_product_from_another_start": {"about": "So in r²SCAN+rVV10 the whole adsorbate is at best metastable. The barrier to this wasn't calculated and may be high, and other products may lie lower.", "binding": "It is split into ClP (bonded to the surface's O and Ru) and 2 × Cl (bonded to the surface's Ru). Within the adsorbate 2 P–Cl bonds opened. Within the slab 2 Ru–O bonds opened.", "energy_from_the_same_zero_eV": {"r²SCAN+rVV10": -4.3, "rev-vdW-DF2": -3.77, "vdW-DF2": -2.57}}, "log10_of_the_desorption_rate_per_s": {"about": "Only an estimate, which takes the binding energy for the barrier. Its prefactor of 1e16 per second is assumed, and could be off by two or three powers of ten. Each 0.1 eV of error in the energy is about another, and r²SCAN+rVV10 mostly binds too strongly, so the true rate is probably higher, and may lie outside the range. A reaction may come first.", "150 °C": {"r²SCAN+rVV10": -9, "range_over_the_functionals": [-9, 3]}, "300 °C": {"r²SCAN+rVV10": -2, "range_over_the_functionals": [-2, 6]}}, "in_r²SCAN+rVV10": {"geometry": {"about": "A bond here is a distance within 0.4 Å of the sum of two covalent radii, or 0.3 Å with H.", "binding": "Its P is bonded to 1 Ru of the surface.", "bonds_to_the_surface": {"adsorbate P (which had bonds to 3 Cl) to surface Ru": {"ang": [2.22], "bond_index_ICOBI": [0.71]}}, "height_of_its_lowest_P_over_the_outermost_O_ang": 1.13, "its_most_changed_bonds_free_and_adsorbed_ang": {"P–Cl": [[2.055, 2.059], [2.055, 2.059], [2.056, 2.058]]}, "angles_free_and_adsorbed_deg": {"at its bonded P": [[100.6, 100.6, 100.7], [98.8, 98.8, 98.8]]}, "largest_move_in_the_slab_but_for_H_ang": {"Ru": 0.13}, "shortest_distance_to_its_periodic_images_ang": 7.66}, "parts_of_the_energy_eV": {"straining_the_slab": 0.16, "straining_the_adsorbate": 0.01, "joining_the_two_in_those_shapes": -2.27}, "rVV10's_term_within_the_whole_eV": -0.55, "bader_charges_e": {"net_on_the_adsorbate's_atoms": -0.03, "at_its_closest_bonds_before_and_after": {"adsorbate P (which had bonds to 3 Cl)": [1.64, 1.6], "surface Ru": [-0.01, -0.08]}}, "dipole_of_the_free_adsorbate_debye": 0.48, "work_function_clean_and_covered_eV": [5.29, 5.16], "d_band_centre_of_the_clean_site_from_the_fermi_level_eV": {"Ru": -1.64}, "vibrations": {"about": "Harmonic and unscaled. The slab is fixed but for atoms bonded to the adsorbate (unless 6.5 or more times as heavy as their partner), so some modes are partly the slab's. The zero-point change is with all of it fixed. The adsorbed list has only modes with over 12% of their kinetic energy on the adsorbate. Modes against the surface are rough, and those under 100 cm⁻¹ aren't listed.", "free_per_cm": [505, 486, 486, 255, 183, 183], "adsorbed_per_cm": [481, 459, 458, 305, 219, 219, 202, 190, 190, 117, 117, 102], "change_of_zero_point_energy_on_adsorption_eV": 0.03}, "structure": {"about": "In Å, from the slab's nearest atom, with z along the outward normal.", "cell_ang": [[10.788, 0.0, 0.0], [-5.394, 9.343, 0.0], [0.0, 0.0, 28.0]], "adsorbate": ["P 0.00 0.00 2.22", "Cl 0.00 -1.81 3.21", "Cl -1.56 0.90 3.21", "Cl 1.57 0.90 3.21"], "nearest_atoms_of_the_slab": ["Ru 0.00 0.00 0.00", "O -2.72 -1.58 1.08", "O 0.01 3.14 1.08", "O 2.73 -1.57 1.08", "Ru -1.27 -2.39 -0.04", "Ru 1.28 -2.39 -0.04", "Ru 2.71 0.09 -0.04", "Ru 1.44 2.30 -0.04", "Ru -2.71 0.09 -0.04", "Ru -1.43 2.30 -0.04"]}}, "as_the_other_functionals_relaxed_it": {"rev-vdW-DF2": {"lattice_longer_by_percent": 0.5, "bond_from_its_P_to_Ru_ang": 2.25}, "vdW-DF2": {"lattice_longer_by_percent": 3.6, "bond_from_its_P_to_Ru_ang": 2.33}}, "orbital_levels_from_the_vacuum_eV": {"about": "An empty level within 1.2 eV of the vacuum is left out.", "r²SCAN+rVV10": {"free_adsorbate": {"highest_filled": -7.31, "lowest_empty": -2.1}}}, "runs_below": "They are those on the slab with its adsorbate, and any that ran out of memory. The references' had like inputs, and are left out with their warnings. The first steps were stopped after six on purpose, which the DFT code can call a failure.", "run_times": ["relaxations with a learned potential, and not DFT (72 atoms): 15 s on one shared H100.", "search for poses with the learned potential PET-MAD-S 1.6.0 and D3 (72 atoms): 492 s on 16 vCPUs (Intel Xeon).", "r²SCAN+rVV10 first steps from several poses in the DFT code, 4 runs (72 atoms): 186 to 1,592 s each on 8 vCPUs (AMD EPYC, Intel Xeon).", "r²SCAN+rVV10 relaxation, 3 runs (72 atoms): 161 to 1,062 s each on 8 vCPUs (AMD EPYC, Intel Xeon).", "r²SCAN+rVV10 forces at displaced structures, for vibrations, in the DFT code (72 atoms): 1,929 s on 8 vCPUs (AMD EPYC).", "r²SCAN+rVV10 single point, 2 runs (72 atoms): 427 to 579 s each on 8 vCPUs (AMD EPYC).", "rev-vdW-DF2 relaxation, 2 runs (72 atoms): 89 to 138 s each on 8 vCPUs (AMD EPYC).", "rev-vdW-DF2 single point, 2 runs (72 atoms): 90 to 96 s each on 8 vCPUs (AMD EPYC).", "vdW-DF2 relaxation, 2 runs (72 atoms): 153 to 242 s each on 8 vCPUs (AMD EPYC).", "vdW-DF2 single point, 2 runs (72 atoms): 115 to 236 s each on 8 vCPUs (AMD EPYC, Intel Xeon)."]}